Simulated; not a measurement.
{"molecule": "VO(OiPr)2", "what": "How diisopropoxooxovanadium ionises, takes up an electron and breaks into ions, in the gas", "formula": "C6H14O3V", "ligands": {"OiPr": "isopropoxo"}, "about": "Each species is calculated as one molecule in vacuum, in its lowest form found. Molecules are chosen to fill series, and some have never been made.", "series": ["The ions of V(O)X2, in the gas", "The ions of VO(OiPr)ₙ, in the gas", "Ions by the loss of O from V(O)X2, in the gas", "Ions by the loss of O from VO(OiPr)ₙ, in the gas", "Ions by the loss of X from V(O)X2, in the gas", "Ions by the loss of OiPr from VO(OiPr)ₙ, in the gas"], "method": {"program": "PySCF 2.15.1, with density fitting. Our own code converges most of its orbitals, by direct minimisation, moves the atoms, and does some of its sums in a faster order.", "structures": "Relaxed in ωB97X-D3(BJ) and def2-TZVP (def2-SVP on C and H past 12 atoms), with core potentials beyond Kr, and with diffuse s and p functions for an anion. Differences of its forces gave the harmonic vibrations. Hirshfeld's charges and spins rest on spherical, spin-restricted Hartree–Fock atoms in their ground configurations, with fractional fillings.", "search": "A neutral's shapes, conformers and spins were searched with the learned potential OrbMol-v2, and then with DFT. Each ion was relaxed in its likely spins, first in def2-SVP, from the neutral's structure, from forms that the potential proposed and, with up to 8 atoms, from stretched and bent ones. It's the lowest form that any start reached, even if its bonds changed. Other isomers weren't searched for, and may lie lower.", "energies": "Differences of single points on those structures, with all electrons and scalar relativity (X2C), in x2c-TZVPPall with diffuse s, p and d functions (on H, x2c-TZVPall with a diffuse s). Each electronic state is the lowest found in ωB97X-D3(BJ), and the other methods start from it. Open shells are unrestricted, and so is a singlet where that was found to lower it. The main method is ωB97M-V, whose VV10 term is added after convergence, and B2GP-PLYP is a double hybrid. Each species has the spin that is lowest in ωB97M-V, unless all three other functionals put another lower. PBE0, and r²SCAN more so, tend to spread a hole or an extra electron too widely, which makes such ions too stable. An anion counts only if it holds its electron, in ωB97M-V and at its own structure, since the energy of one that doesn't depends on the basis.", "shared_terms": "Every method's value includes the same spin–orbit shift, from two-component X2C with Boettger's screening, in a split-valence basis, with 30% exact and 70% non-collinear Slater exchange, whose spin part is scaled where a transition metal's spin would otherwise change. In tests that scaling itself lowered a state by up to 0.14 eV (2% of an ionisation energy), and which states had it isn't recorded. The shift can also miss much of a degenerate level's lowering, which matters most in small radicals of heavy metals. Adiabatic values and thresholds are for 0 K, with the same unscaled zero-point energies. Vertical ones have none. An affinity is positive where the anion lies below the neutral.", "neutrals_whose_search_was_refined_in_PBE0-D3(BJ)_in_dft": ["VO(OiPr)2", "OiPr"]}, "checks_against_measurements": ["On 24 measured vertical ionisation energies of transition metals' compounds (d⁰ and d¹⁰ halides and oxides, metallocenes and two carbonyls), ωB97M-V is off by a mean of 0.22 eV (2.3%), which passes the limit of 5% that was set beforehand, as do its trends. It had no case like this one, so this counts as unchecked.", "On 23 measured adiabatic ionisation energies of transition metals' compounds (small oxides, carbonyls, Cp compounds and three monofluorides), ωB97M-V is off by a mean of 0.22 eV (2.9%), which passes the limit of 5% that was set beforehand, as do its trends. It had no case like this one, so this counts as unchecked.", "On 36 measured adiabatic electron affinities of transition metals' compounds (mostly oxides and carbonyls, with only two halides), ωB97M-V is off by a mean of 0.20 eV (9.8%), which passes the limit of 12% that was set beforehand, as do its trends. It had no case like this one, so this counts as unchecked.", "On 14 measured vertical detachment energies (two thirds of them of metal halides' closed-shell anions), ωB97M-V is off by a mean of 0.13 eV (2.7%), but that is too few to judge. It gave no value for 1 more. Its mean signed error is -2.0%, and its largest is 0.22 eV. Its differences between related molecules are 17% off, and 5 of the 5 that are clearly not zero have the right sign. The other methods' mean errors are PBE0-D3(BJ) 11.1% on 14, r²SCAN-D4 15.0% on 14, B2GP-PLYP-D3(BJ) 5.4% on 14, CCSD(T) 1.2% on 14.", "On 16 measured thresholds of dissociative ionisation (of halomethanes, three hydrides and three carbonyls), ωB97M-V is off by a mean of 0.25 eV (2.1%), which passes the limit of 3% that was set beforehand, as do its trends. It had no case like this one, so this counts as unchecked.", "Vertical affinities and the other thresholds have no check of their own."], "check_of_the_search": "120 of these molecules, of up to 25 atoms, were drawn at random and calculated again from other starts, with twice the search. Of 63 main-group ones, 59 kept their ionisation energies and adiabatic affinity within 0.05 eV (about 0.5% of an ionisation energy), and in 1 a value changed by over 0.2 eV or only one search found the ion. Of 57 with a transition metal, 54 kept their ionisation energies and adiabatic affinity within 0.05 eV (about 0.5% of an ionisation energy), and in none a value changed by over 0.2 eV or only one search found the ion.", "check_in_a_second_code": "Psi4 1.11 repeated ωB97M-V's single points for 56 small molecules drawn at random, from its own first guess and with no search for the electronic state. Of 99 adiabatic ionisation energies and affinities, 88 agree within 0.02 eV (about 0.2% of an ionisation energy, or 1% of an affinity), and 9 differ by over 0.1 eV. In 8 of those Psi4's total energies are the higher, as they would be if it stopped in a higher state. The median difference is 0.3 meV. ", "doubts": ["Some of these results are doubtful; see the notes after them."], "ionisation": {"vertical_ionisation_energy": {"eV": {"ωB97M-V": 8.34, "PBE0-D3(BJ)": 8.13, "r²SCAN-D4": 7.7, "B2GP-PLYP-D3(BJ)": 7.23}, "agreement": "They agree on its sign, and span 1.11 eV (13% of ωB97M-V's).", "of_which_eV": {"spin–orbit": 0.0}}, "adiabatic_ionisation_energy": {"eV": {"ωB97M-V": 7.97, "PBE0-D3(BJ)": 7.8, "r²SCAN-D4": 7.45, "B2GP-PLYP-D3(BJ)": 7.12}, "agreement": "They agree on its sign, and span 0.85 eV (11% of ωB97M-V's).", "of_which_eV": {"zero-point": 0.03, "spin–orbit": 0.0}}, "the_ion's_relaxation_from_the_neutral's_structure_in_ωB97M-V_eV": -0.4, "the_orbital_that_is_emptied_in_ωB97M-V": {"percent_on": {"V 3d": 73, "V 4s": 13, "O 2p": 11}, "rms_radius_Å": 1.2, "without_that_electron_it_is_a": "singlet"}}, "attachment": {"vertical_electron_affinity": {"eV": {"ωB97M-V": 0.87, "PBE0-D3(BJ)": 0.64, "r²SCAN-D4": 0.55, "B2GP-PLYP-D3(BJ)": 0.41}, "agreement": "They agree on its sign, and span 0.46 eV (53% of ωB97M-V's).", "of_which_eV": {"spin–orbit": 0.0}}, "adiabatic_electron_affinity": {"eV": {"ωB97M-V": 1.35, "PBE0-D3(BJ)": 1.24, "r²SCAN-D4": 0.96, "B2GP-PLYP-D3(BJ)": 0.9}, "agreement": "They agree on its sign, and span 0.45 eV (33% of ωB97M-V's).", "of_which_eV": {"zero-point": 0.09, "spin–orbit": 0.0}}, "anion's_vertical_detachment_energy": {"eV": {"ωB97M-V": 1.9, "PBE0-D3(BJ)": 1.78, "r²SCAN-D4": 1.41, "B2GP-PLYP-D3(BJ)": 1.36}, "agreement": "They agree on its sign, and span 0.54 eV (28% of ωB97M-V's).", "of_which_eV": {"spin–orbit": 0.0}}, "the_ion's_relaxation_from_the_neutral's_structure_in_ωB97M-V_eV": -0.4, "the_extra_electron's_orbital_in_the_relaxed_anion_in_ωB97M-V": {"percent_on": {"V 3d": 81, "O 2p": 15}, "rms_radius_Å": 1.2, "without_that_electron_it_is_a": "doublet"}}, "breaking": {"a_threshold_is": "The least energy that an electron has to bring, for two parts at rest in their lowest forms. An ion can appear later than that, since no barrier or rate of breaking is calculated, and attachment happens only at the molecule's resonances, which aren't calculated either. A negative threshold means that the step gives out energy. To break a bond into neutrals or an ion pair, an electron usually has to excite the molecule first, which can take several eV more than the energy given. Only the breaks that are listed were calculated, and another, such as one within a ligand or the loss of H2 or HX, may need less.", "breaks": [{"parts": [{"species": "V(OiPr)2", "name": "diisopropoxovanadium", "spins": {"V(OiPr)2": "quartet", "V(OiPr)2⁺": "triplet", "V(OiPr)2⁻": "triplet"}, "in_ωB97M-V_eV": {"adiabatic ionisation energy": 6.88, "adiabatic electron affinity": 0.44}}, {"species": "O", "name": "oxygen atom", "spins": {"O": "triplet", "O⁺": "quartet", "O⁻": "doublet"}, "in_ωB97M-V_eV": {"adiabatic ionisation energy": 13.79, "adiabatic electron affinity": 1.47}}], "thresholds": [{"bond dissociation energy at 0 K": "VO(OiPr)2 → V(OiPr)2 + O", "eV": {"ωB97M-V": 5.79, "PBE0-D3(BJ)": 5.73, "r²SCAN-D4": 6.48, "B2GP-PLYP-D3(BJ)": 6.34}, "agreement": "They agree on its sign, and span 0.75 eV (13% of ωB97M-V's).", "of_which_eV": {"zero-point": -0.11, "spin–orbit": 0.0}}, {"dissociative ionisation": "e⁻ + VO(OiPr)2 → V(OiPr)2⁺ + O + 2 e⁻", "eV": {"ωB97M-V": 12.67, "PBE0-D3(BJ)": 12.6, "r²SCAN-D4": 13.4, "B2GP-PLYP-D3(BJ)": 13.12}, "agreement": "They agree on its sign, and span 0.80 eV (6% of ωB97M-V's).", "of_which_eV": {"zero-point": -0.09, "spin–orbit": 0.0}, "dissociation_energy_of_VO(OiPr)2⁺_into_these_in_ωB97M-V_eV": 4.7}, {"dissociative ionisation": "e⁻ + VO(OiPr)2 → V(OiPr)2 + O⁺ + 2 e⁻", "eV": {"ωB97M-V": 19.58, "PBE0-D3(BJ)": 19.56, "r²SCAN-D4": 20.17, "B2GP-PLYP-D3(BJ)": 19.99}, "agreement": "They agree on its sign, and span 0.61 eV (3% of ωB97M-V's).", "of_which_eV": {"zero-point": -0.11, "spin–orbit": 0.0}, "dissociation_energy_of_VO(OiPr)2⁺_into_these_in_ωB97M-V_eV": 11.61}, {"dissociative attachment": "e⁻ + VO(OiPr)2 → V(OiPr)2⁻ + O", "eV": {"ωB97M-V": 5.35, "PBE0-D3(BJ)": 5.56, "r²SCAN-D4": 6.32, "B2GP-PLYP-D3(BJ)": 6.24}, "agreement": "They agree on its sign, and span 0.97 eV (18% of ωB97M-V's).", "of_which_eV": {"zero-point": -0.16, "spin–orbit": 0.0}, "dissociation_energy_of_VO(OiPr)2⁻_into_these_in_ωB97M-V_eV": 6.71}, {"dissociative attachment": "e⁻ + VO(OiPr)2 → V(OiPr)2 + O⁻", "eV": {"ωB97M-V": 4.32, "PBE0-D3(BJ)": 4.37, "r²SCAN-D4": 4.99, "B2GP-PLYP-D3(BJ)": 4.97}, "agreement": "They agree on its sign, and span 0.67 eV (16% of ωB97M-V's).", "of_which_eV": {"zero-point": -0.11, "spin–orbit": 0.0}, "dissociation_energy_of_VO(OiPr)2⁻_into_these_in_ωB97M-V_eV": 5.67}, {"ion pair": "e⁻ + VO(OiPr)2 → V(OiPr)2⁺ + O⁻ + e⁻", "eV": {"ωB97M-V": 11.2, "PBE0-D3(BJ)": 11.24, "r²SCAN-D4": 11.91, "B2GP-PLYP-D3(BJ)": 11.75}, "agreement": "They agree on its sign, and span 0.71 eV (6% of ωB97M-V's).", "of_which_eV": {"zero-point": -0.09, "spin–orbit": 0.0}}]}, {"parts": [{"species": "VO(OiPr)", "name": "isopropoxooxovanadium", "spins": {"VO(OiPr)": "triplet", "VO(OiPr)⁺": "doublet", "VO(OiPr)⁻": "quartet"}, "in_ωB97M-V_eV": {"adiabatic ionisation energy": 7.63, "adiabatic electron affinity": 1.26}}, {"species": "OiPr", "name": "isopropoxyl radical", "spins": {"OiPr": "doublet", "OiPr⁺": "singlet", "OiPr⁻": "singlet"}, "in_ωB97M-V_eV": {"adiabatic ionisation energy, to OiPr⁺ (rearranged)": 5.56, "adiabatic electron affinity": 1.72}, "notes": ["OiPr⁺ has 1 stretched or broken C–H bond (1.89 Å) and 1 new O–H contact at a bonding distance (0.98 Å).", "In the search's def2-SVP, the lowest form with the neutral's bonds is a triplet 4.2 eV higher, which may not be a minimum."]}], "thresholds": [{"bond dissociation energy at 0 K": "VO(OiPr)2 → VO(OiPr) + OiPr", "eV": {"ωB97M-V": 4.23, "PBE0-D3(BJ)": 4.24, "r²SCAN-D4": 4.72, "B2GP-PLYP-D3(BJ)": 4.69}, "agreement": "They agree on its sign, and span 0.49 eV (12% of ωB97M-V's).", "of_which_eV": {"zero-point": -0.13, "spin–orbit": 0.0}}, {"dissociative ionisation": "e⁻ + VO(OiPr)2 → VO(OiPr)⁺ + OiPr + 2 e⁻", "eV": {"ωB97M-V": 11.86, "PBE0-D3(BJ)": 11.77, "r²SCAN-D4": 11.83, "B2GP-PLYP-D3(BJ)": 11.83}, "agreement": "They agree on its sign, and span 0.09 eV (1% of ωB97M-V's).", "of_which_eV": {"zero-point": -0.11, "spin–orbit": 0.0}, "dissociation_energy_of_VO(OiPr)2⁺_into_these_in_ωB97M-V_eV": 3.89}, {"dissociative ionisation": "e⁻ + VO(OiPr)2 → VO(OiPr) + OiPr⁺ (rearranged) + 2 e⁻", "eV": {"ωB97M-V": 9.79, "PBE0-D3(BJ)": 9.89, "r²SCAN-D4": 10.4, "B2GP-PLYP-D3(BJ)": 10.28}, "agreement": "They agree on its sign, and span 0.61 eV (6% of ωB97M-V's).", "of_which_eV": {"zero-point": -0.08, "spin–orbit": 0.0}, "dissociation_energy_of_VO(OiPr)2⁺_into_these_in_ωB97M-V_eV": 1.82}, {"dissociative attachment": "e⁻ + VO(OiPr)2 → VO(OiPr)⁻ + OiPr", "eV": {"ωB97M-V": 2.97, "PBE0-D3(BJ)": 2.86, "r²SCAN-D4": 3.2, "B2GP-PLYP-D3(BJ)": 3.46}, "agreement": "They agree on its sign, and span 0.60 eV (20% of ωB97M-V's).", "of_which_eV": {"zero-point": -0.17, "spin–orbit": 0.0}, "dissociation_energy_of_VO(OiPr)2⁻_into_these_in_ωB97M-V_eV": 4.33}, {"dissociative attachment": "e⁻ + VO(OiPr)2 → VO(OiPr) + OiPr⁻", "eV": {"ωB97M-V": 2.51, "PBE0-D3(BJ)": 2.61, "r²SCAN-D4": 3.05, "B2GP-PLYP-D3(BJ)": 2.91}, "agreement": "They agree on its sign, and span 0.54 eV (22% of ωB97M-V's).", "of_which_eV": {"zero-point": -0.18, "spin–orbit": 0.0}, "dissociation_energy_of_VO(OiPr)2⁻_into_these_in_ωB97M-V_eV": 3.86}, {"ion pair": "e⁻ + VO(OiPr)2 → VO(OiPr)⁻ + OiPr⁺ (rearranged) + e⁻", "eV": {"ωB97M-V": 8.54, "PBE0-D3(BJ)": 8.51, "r²SCAN-D4": 8.89, "B2GP-PLYP-D3(BJ)": 9.06}, "agreement": "They agree on its sign, and span 0.55 eV (6% of ωB97M-V's).", "of_which_eV": {"zero-point": -0.11, "spin–orbit": 0.0}}]}], "notes": ["In ωB97M-V the lowest dissociative ionisation here is e⁻ + VO(OiPr)2 → VO(OiPr) + OiPr⁺ (rearranged) + 2 e⁻, at 9.79 eV. It's the lowest in the other methods too.", "Of the thresholds given, the lowest whose ion keeps its own bonds is e⁻ + VO(OiPr)2 → VO(OiPr)⁺ + OiPr + 2 e⁻, at 11.86 eV.", "In ωB97M-V the lowest dissociative attachment here is e⁻ + VO(OiPr)2 → VO(OiPr) + OiPr⁻, at 2.51 eV. It's the lowest in the other methods too."]}, "structures": [{"species": "VO(OiPr)2", "spin": "doublet", "⟨S²⟩_in_ωB97M-V": 0.76, "in_ωB97X-D3(BJ)": {"parts": [{"part": "V", "count": 1, "Hirshfeld_charge_e": 0.58, "Hirshfeld_spin": 1.02}, {"part": "O", "count": 1, "distances_Å": {"V–O": 1.575}, "Hirshfeld_charge_e": -0.36, "Hirshfeld_spin": -0.03}, {"part": "OiPr", "count": 2, "distances_Å": {"V–O": 1.769}, "Hirshfeld_charge_e": -0.11, "Hirshfeld_spin": 0.01}], "angles_degrees": {"O–V–O": [119, 122]}, "zero_point_energy_eV": 5.473, "atoms_Å": "V 0.000 0.000 0.000; O -1.472 0.096 -0.551; C -1.256 1.054 3.136; C -0.206 1.823 2.342; C -0.797 3.004 1.582; O 0.443 0.938 1.433; H -1.725 1.703 3.892; H -0.798 0.196 3.651; H -2.043 0.682 2.460; H 0.576 2.188 3.032; H -1.577 2.655 0.884; H -1.252 3.727 2.278; H -0.016 3.523 1.006; C 0.161 -3.138 -1.601; C 1.136 -2.003 -1.887; C 0.804 -1.254 -3.172; O 1.146 -1.093 -0.790; H 0.186 -3.885 -2.410; H 0.419 -3.641 -0.657; H -0.866 -2.745 -1.523; H 2.160 -2.412 -1.959; H -0.215 -0.836 -3.114; H 0.853 -1.930 -4.040; H 1.515 -0.430 -3.334"}}, {"species": "VO(OiPr)2⁺", "spin": "singlet", "spins_relaxed": ["singlet", "triplet"], "starts_relaxed": {"by the learned potential": 38, "by DFT": 4}, "in_ωB97X-D3(BJ)": {"parts": [{"part": "V", "count": 1, "Hirshfeld_charge_e": 0.9}, {"part": "O", "count": 1, "distances_Å": {"V–O": 1.539}, "Hirshfeld_charge_e": -0.21}, {"part": "OiPr", "count": 2, "distances_Å": {"V–O": 1.689}, "Hirshfeld_charge_e": 0.16}], "angles_degrees": {"O–V–O": [113, 114]}, "zero_point_energy_eV": 5.501, "atoms_Å": "V 0.000 0.000 0.000; O -1.441 0.062 -0.536; C -1.695 -0.328 3.074; C -0.791 0.839 2.721; C -1.520 2.097 2.292; O 0.103 0.402 1.637; H -2.306 -0.060 3.948; H -1.106 -1.222 3.330; H -2.376 -0.562 2.240; H -0.091 1.050 3.544; H -2.210 1.893 1.457; H -2.117 2.475 3.135; H -0.813 2.890 2.003; C -0.558 -3.455 -0.408; C 0.503 -2.672 -1.160; C 0.127 -2.303 -2.582; O 0.780 -1.444 -0.397; H -0.713 -4.424 -0.906; H -0.246 -3.651 0.628; H -1.519 -2.915 -0.409; H 1.468 -3.201 -1.132; H -0.830 -1.759 -2.613; H 0.010 -3.222 -3.175; H 0.914 -1.697 -3.059"}}, {"species": "VO(OiPr)2⁻", "spin": "triplet", "⟨S²⟩_in_ωB97M-V": 2.02, "spins_relaxed": ["singlet", "triplet"], "electronic_energies_of_other_low_spins_over_this_one_eV": {"singlet": {"ωB97M-V": 0.16, "PBE0-D3(BJ)": 0.24, "r²SCAN-D4": 0.1, "B2GP-PLYP-D3(BJ)": 0.26, "note": "This is a mixture of spins (⟨S²⟩ is 0.62 in ωB97M-V), so the pure singlet's gap may differ much."}}, "starts_relaxed": {"by the learned potential": 68, "by DFT": 6}, "in_ωB97X-D3(BJ)": {"parts": [{"part": "V", "count": 1, "Hirshfeld_charge_e": 0.33, "Hirshfeld_spin": 1.93}, {"part": "O", "count": 1, "distances_Å": {"V–O": 1.628}, "Hirshfeld_charge_e": -0.51, "Hirshfeld_spin": -0.07}, {"part": "OiPr", "count": 2, "distances_Å": {"V–O": 1.909}, "Hirshfeld_charge_e": -0.41, "Hirshfeld_spin": 0.07}], "angles_degrees": {"O–V–O": [114, 123]}, "zero_point_energy_eV": 5.388, "atoms_Å": "V 0.000 0.000 0.000; O -1.519 0.110 -0.573; C -1.211 0.861 3.125; C -0.142 1.720 2.437; C -0.783 2.937 1.756; O 0.600 0.971 1.530; H -1.771 1.434 3.887; H -0.739 -0.006 3.614; H -1.922 0.484 2.370; H 0.545 2.100 3.229; H -1.477 2.592 0.970; H -1.338 3.565 2.475; H -0.003 3.553 1.278; C 0.169 -3.175 -1.393; C 1.190 -2.093 -1.772; C 0.806 -1.432 -3.103; O 1.321 -1.148 -0.762; H 0.095 -3.960 -2.168; H 0.459 -3.647 -0.440; H -0.824 -2.712 -1.258; H 2.174 -2.597 -1.918; H -0.172 -0.933 -2.995; H 0.745 -2.167 -3.925; H 1.553 -0.666 -3.370"}}], "notes_on_the_results": {"doubts": ["In the reference determinant of B2GP-PLYP-D3(BJ), V(OiPr)2⁻ is a mixture of spins (⟨S²⟩ is 2.71, against 2.00 for a pure triplet), which makes B2GP-PLYP-D3(BJ) less sure."]}, "run_times": ["ωB97X-D3(BJ) relaxations of a neutral species, with its vibrations, and its single points in four functionals and with spin–orbit coupling, and its ions at that structure, its Hartree–Fock orbitals and its dipole in small fields, in PySCF (24 atoms): 2,072 s on 16 vCPUs (AMD EPYC).", "search over the ions' shapes, conformers and spins, with the learned potential OrbMol-v2, 4 runs (11 to 24 atoms): 53 to 159 s each on 4 vCPUs (AMD EPYC, Intel Xeon).", "ωB97X-D3(BJ) relaxations of a cation, with its vibrations, and its single points in four functionals and with spin–orbit coupling, in PySCF (24 atoms): 3,537 s on 16 vCPUs (AMD EPYC).", "ωB97X-D3(BJ) relaxations of an anion, with its vibrations, and its single points in four functionals and with spin–orbit coupling, in PySCF (24 atoms): 2,761 s on 16 vCPUs (AMD EPYC).", "search over shapes, conformers and spins, with the learned potential OrbMol-v2, 2 runs (13 to 23 atoms): 48 to 74 s each on 4 vCPUs (AMD EPYC).", "ωB97X-D3(BJ) relaxations of a neutral species, with its vibrations, and its single points in four functionals and with spin–orbit coupling, and its ions at that structure, its Hartree–Fock orbitals and its dipole in small fields, in PySCF, 2 runs (13 to 23 atoms): 1,523 to 2,878 s each on 8 vCPUs (AMD EPYC).", "ωB97X-D3(BJ) relaxations of a cation, with its vibrations, and its single points in four functionals and with spin–orbit coupling, in PySCF, 2 runs (13 to 23 atoms): 762 to 2,309 s each on 8 vCPUs (AMD EPYC).", "ωB97X-D3(BJ) relaxations of an anion, with its vibrations, and its single points in four functionals and with spin–orbit coupling, in PySCF, 2 runs (13 to 23 atoms): 862 to 4,027 s each on 8 vCPUs (AMD EPYC).", "ωB97X-D3(BJ) relaxations of a neutral species, with its vibrations, and its single points in four functionals and with spin–orbit coupling, and its ions at that structure, its Hartree–Fock orbitals and its dipole in small fields, in PySCF, 2 runs (1 to 11 atoms): 36 to 657 s each on 4 vCPUs (AMD EPYC).", "ωB97X-D3(BJ) relaxations of a cation, with its vibrations, and its single points in four functionals and with spin–orbit coupling, in PySCF, 2 runs (1 to 11 atoms): 7 to 291 s each on 4 vCPUs (AMD EPYC).", "ωB97X-D3(BJ) relaxations of an anion, with its vibrations, and its single points in four functionals and with spin–orbit coupling, in PySCF, 2 runs (1 to 11 atoms): 10 to 451 s each on 4 vCPUs (AMD EPYC).", "a repeat of two charges' ωB97M-V single points, for the orbital between them, in PySCF (24 atoms): 639 s on 16 vCPUs (Intel Xeon)."]}